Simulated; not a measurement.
{"formula": "BaEu", "space_group": "P4/nmm", "property": "relaxed structure and formation energy", "method": {"name": "r²SCAN", "program": "dft", "known_error": "On alloys and other crystals with few anions or none in our tests, it missed measured formation enthalpies by 0.05 eV per atom and volumes by 1.5% on average. Its competing phases and elements may have used any of our builds. Put on one zero, their energies agreed within 0.13 meV per atom in nine of ten, but about one magnetic run in fifty ended in another state."}, "notes": ["A learned potential took the relaxation's first steps, and DFT finished it. No distortion of lower symmetry was looked for, except any that an order of spins or orbitals brings, so the crystal may be unstable against one.", "The hull is built from a list of measured and predicted phases of these elements, in the same method. Most of those were relaxed by a learned potential and then loosely by DFT, which in a few left the potential's cell as it was.", "The states at the Fermi level are averaged over about 0.1 eV.", "r²SCAN puts Eu's filled 4f levels too high, which narrows the gap of a compound of divalent Eu or closes it, and its volume can be 5% too small.", "r²SCAN can choose the wrong magnetic order in a metal."], "caution": "Some of these results are doubtful; see the notes after them.", "structure": {"origin_choice": 2, "cell": {"a": 4.224, "c": 12.288}, "sites": [["Ba", "2c", 0.25, 0.25, 0.1479], ["Eu", "2c", 0.25, 0.25, 0.5929]], "relaxed_in": "r²SCAN", "before_relaxation": {"source": "a calculated one from the Alexandria database", "space_group": "P4/nmm", "origin_choice": 2, "cell": {"a": 4.555, "c": 10.259}, "sites": [["Ba", "2c", 0.25, 0.25, 0.1494], ["Eu", "2c", 0.25, 0.25, 0.599]]}}, "values": {"formation_energy_eV_per_atom": 0.022, "energy_above_hull_meV_per_atom": 22, "cohesive_energy_eV_per_atom": 2.09, "band_gap_eV": 0.0, "states_at_fermi_level_per_eV_per_atom": 0.83, "unenhanced_sommerfeld_coefficient_mJ_per_K2_per_mol_of_atoms": 1.95, "density_g_per_cm3": 4.38, "volume_Å3_per_atom": 54.81, "magnetic_order": "antiferromagnetic", "kind_of_order_is_decided_in_this_method": true, "net_moment_μB_per_formula_unit": 0.0, "dimensions_of_bonding": 3, "is_polar": false, "nearest_neighbours_Å": {"Eu–Eu": 3.76, "Ba–Ba": 4.22}, "neighbours": {"Ba": "8 Ba (4 at 4.22 and 4 at 4.70 Å) and 4 Eu at 4.37 Å [cuboctahedron]", "Eu": "8 Eu (4 at 3.76 and 4 at 4.22 Å) and 4 Ba at 4.37 Å [cuboctahedron]"}, "lowest_mixture_of_other_formulas": [{"formula": "Ba", "share_of_atoms": 0.5}, {"formula": "Eu", "share_of_atoms": 0.5}], "energy_above_that_mixture_meV_per_atom": 22}, "notes_on_the_results": {"notes": ["The crystal's relaxation moved far from the starting structure.", "The formation energy is relative to bcc Ba and distorted bcc Eu (antiferromagnetic in r²SCAN).", "Another structure of this formula, one from Alexandria in space group P4/nmm too, with much the same sites, lies 6 meV per atom above the crystal."]}, "run_times": {"relaxation_and_ground_state": ["The learned potential PET-OMat, first guess at the structure, which DFT may not use (4 atoms): 13 s on 4 vCPUs (AMD EPYC).", "r²SCAN single point, 17 runs (spin-polarised): from 16 s (4 atoms, 75 k-points) to 96 s (8 atoms, 72 k-points, light settings) on 4 vCPUs (Intel Xeon), summing to 8.1 min.", "r²SCAN relaxation (4 atoms, 192 k-points, spin-polarised, 7 steps): 70 s on 4 vCPUs (Intel Xeon).", "r²SCAN relaxation, 7 runs (spin-polarised): from 24 s (8 atoms, 98 k-points, 2 steps) to 3.0 min (4 atoms, 968 k-points, 4 steps) on 16 vCPUs (Intel Xeon), summing to 7.4 min.", "r²SCAN single point with band energies (8 atoms, 484 k-points, bands at 75 k-points, spin-polarised): 22 s on 16 vCPUs (AMD EPYC).", "Together these used 2.7 vCPU-hours."]}}